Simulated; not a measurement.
{"formula": "K4Nb2S11", "space_group": "Pca2_1", "property": "relaxed structure and formation energy", "method": {"name": "r²SCAN+rVV10", "program": "dft", "known_error": "On compounds with a large volume per atom in our tests, it missed measured formation enthalpies by 0.06 eV per atom and volumes by 1.7% on average. Its competing phases and elements may have used any of our builds. Put on one zero, their energies agreed within 0.13 meV per atom in nine of ten, but about one magnetic run in fifty ended in another state."}, "notes": ["A learned potential took the relaxation's first steps, and DFT finished it. No distortion of lower symmetry was looked for, except any that an order of spins or orbitals brings, so the crystal may be unstable against one.", "The hull is built from a list of measured and predicted phases of these elements, in the same method. Most of those were relaxed by a learned potential and then loosely by DFT, which in a few left the potential's cell as it was.", "In our tests the cohesive energies of 22 transition metals missed by 0.4 eV per atom on average, and a compound carries its elements' errors in proportion.", "A label such as K1 counts that element's sites, in the structure's order.", "The formation energy is relative to bcc K, bcc Nb and orthorhombic S₈.", "The gap in r²SCAN+rVV10 is typically 20 to 30% too narrow, by our tests."], "caution": "Some of these results are doubtful; see the notes after them.", "structure": {"cell": {"a": 13.093, "b": 7.417, "c": 17.83}, "sites": [["K", "4a", 0.038, 0.2102, 0], ["K", "4a", 0.0853, 0.1824, 0.2973], ["K", "4a", 0.2121, 0.8024, 0.1504], ["K", "4a", 0.226, 0.6494, 0.8983], ["Nb", "4a", 0.0635, 0.259, 0.7453], ["Nb", "4a", 0.1211, 0.2046, 0.5562], ["S", "4a", 0.0192, 0.4737, 0.6432], ["S", "4a", 0.0221, 0.0237, 0.6498], ["S", "4a", 0.0478, 0.7609, 1.0016], ["S", "4a", 0.0608, 0.4025, 0.4502], ["S", "4a", 0.0836, 0.7463, 0.309], ["S", "4a", 0.1023, 0.5817, 0.7313], ["S", "4a", 0.1636, 0.0113, 0.8003], ["S", "4a", 0.184, 0.2559, 0.8538], ["S", "4a", 0.1904, 0.9745, 0.493], ["S", "4a", 0.2355, 0.415, 0.0725], ["S", "4a", 0.2473, 0.2347, 0.6604]], "relaxed_in": "r²SCAN+rVV10", "before_relaxation": {"source": "a measured one from the Crystallography Open Database", "space_group": "Pca2_1", "cell": {"a": 13.107, "b": 7.471, "c": 17.966}, "sites": [["K", "4a", 0.0452, 0.2098, 0], ["K", "4a", 0.0868, 0.179, 0.2975], ["K", "4a", 0.2196, 0.805, 0.1467], ["K", "4a", 0.2297, 0.6535, 0.8939], ["Nb", "4a", 0.0589, 0.259, 0.7413], ["Nb", "4a", 0.1165, 0.2082, 0.5527], ["S", "4a", 0.0139, 0.4718, 0.6401], ["S", "4a", 0.019, 0.0261, 0.6455], ["S", "4a", 0.0513, 0.7569, 0.9962], ["S", "4a", 0.0571, 0.4064, 0.4484], ["S", "4a", 0.084, 0.744, 0.3036], ["S", "4a", 0.0963, 0.5806, 0.7279], ["S", "4a", 0.1587, 0.0143, 0.7973], ["S", "4a", 0.179, 0.2597, 0.8488], ["S", "4a", 0.1853, 0.9848, 0.4884], ["S", "4a", 0.2408, 0.4174, 0.0695], ["S", "4a", 0.2427, 0.2385, 0.656]]}}, "values": {"formation_energy_eV_per_atom": -1.081, "energy_above_hull_meV_per_atom": 0, "cohesive_energy_eV_per_atom": 4.09, "band_gap_eV": 1.62, "gap_is_direct": true, "least_direct_gap_eV": 1.62, "density_g_per_cm3": 2.67, "volume_Å3_per_atom": 25.46, "magnetic_order": "none", "dimensions_of_bonding": 3, "is_polar": true, "nearest_neighbours_Å": {"S–S": 2.07, "Nb–S": 2.23, "K–S": 3.05}, "neighbours": {"K1": "12 S at 3.25 to 4.19 Å and 1 Nb at 3.85 Å [2 more S at 4.77 to 4.81 Å]", "K2": "8 S at 3.19 to 3.56 Å [3 more S at 3.99 to 4.06 Å]", "K3": "10 S at 3.21 to 3.85 Å [2 more S at 4.25 to 4.28 Å]", "K4": "8 S at 3.05 to 3.56 Å [1 more S at 3.89 Å]", "Nb1 and Nb2": "7 S (6 at 2.23 to 2.52 and 1 at 2.85 to 2.86 Å) [distorted NbS₇ pentagonal bipyramid]", "S1 and S11": "1 S at 2.07 Å, 2 Nb (1 at 2.49 to 2.50 and 1 at 2.85 to 2.86 Å) and 2 K at 3.26 to 3.66 Å", "S2": "2 Nb at 2.50 Å (88° apart) and 4 K (3 at 3.28 to 3.35 and 1 at 3.85 Å)", "S3, S4, S6, S8 and S10": "1 S at 2.07 to 2.08 Å, 1 Nb at 2.43 to 2.52 Å (S–S–Nb 63 to 67°) and 3 K at 3.07 to 3.56 Å", "S5": "1 Nb at 2.23 Å and 4 K (3 at 3.05 to 3.32 and 1 at 3.77 Å)", "S7": "1 S at 2.07 Å, 1 Nb at 2.46 Å (S–S–Nb 66°) and 4 K at 3.31 to 3.56 Å", "S9": "1 Nb at 2.24 Å and 5 K (3 at 3.14 to 3.34 and 2 at 3.96 to 4.06 Å)"}, "shortest_distances_of_other_pairs_Å": {"Nb–Nb": 3.48}, "lowest_mixture_of_other_formulas": [{"formula": "KNbS5", "space_group": "P2_1/c", "share_of_atoms": 0.549, "formation_energy_eV_per_atom": -0.958, "structure_is_by_analogy": true}, {"formula": "K3NbS4", "space_group": "Pnma", "share_of_atoms": 0.314, "formation_energy_eV_per_atom": -1.453, "structure_is_from": "the Materials Project"}, {"formula": "K2S5", "space_group": "P2_12_12_1", "share_of_atoms": 0.137, "formation_energy_eV_per_atom": -0.723, "structure_is_from": "the Materials Project"}], "energy_above_that_mixture_meV_per_atom": 0}, "measured": ["Measured at 293 K: a = 13.107 Å, b = 7.471 Å and c = 17.966 Å (European Journal of Solid State and Inorganic Chemistry 33, 527, 1996; COD 4030817). The relaxed volume is 1.6% smaller. In the measured cell, the relaxed fractional coordinates put every atom within 0.12 Å of its measured place.", "Measured: volume 25.87 Å³/atom (293 K, diffraction)."], "notes_on_the_results": {"notes": ["Through its 7 S, each Nb shares a face with 1 Nb. That count leaves out K.", "Another structure of this formula, one built by analogy with a form of K₄Ta₂S₁₁, in space group P-1, lies 5 meV per atom below the crystal, which counts as a tie, and its volume is about 2% larger.", "The relaxed crystal is itself among the listed phases, one from the Materials Project, and the Materials Project or the COD lists a sample in its space group.", "No moments survive from a start with parallel spins.", "The band gap is direct, at the zone-boundary point k = (0, 0.5, 0). The conduction bands are as low at a point near k = (0.22, 0.5, 0), to within 0.01 eV. Here k is in the reciprocal axes of the conventional cell."]}, "run_times": {"relaxation_and_ground_state": ["The learned potential PET-MAD, first guess at the structure, which DFT may not use (68 atoms): 13 s on 4 vCPUs (Intel Xeon).", "r²SCAN+rVV10 single point, 2 runs (68 atoms): 45 s (6 k-points, spin-polarised) and 71 s (45 k-points) on 16 vCPUs (AMD EPYC).", "r²SCAN+rVV10 relaxation (68 atoms, 6 k-points, 7 steps): 39 s on 16 vCPUs (AMD EPYC).", "r²SCAN+rVV10 single point with band energies, 2 runs (68 atoms, 6 k-points): 62 s (bands at 29 k-points) and 67 s (bands at 31 k-points) on 16 vCPUs (AMD EPYC).", "Together these used 77 vCPU-minutes."]}}